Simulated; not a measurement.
{"formula": "Ni2Cu8Au", "space_group": "C2/m", "property": "optical response and colour of a metal", "method": {"name": "r²SCAN", "program": "dft", "known_error": "In our tests on 21 metals, its reflectance near 633 nm missed the measured one by 4 percentage points in the median, but by 19 to 28 in copper, TiN and AuAl₂, and in an earlier test by 38 in VN."}, "notes": ["The spectrum is that of independent particles, without local fields or spin–orbit coupling. The free electrons' damping isn't calculated, but taken as 0.1 eV. The transitions between bands are smeared by 0.1 eV, and their lifetimes, which would smooth peaks and dips, are left out.", "A reflectance is a flat surface's at normal incidence, and the colour is that of its mirror reflection in daylight. They and ε are means over polarisations. The film is free-standing and has that mean ε, and the sunlight is AM1.5G. The sphere is far smaller than the wavelength, and a value for a range is a mean over photon energy.", "r²SCAN puts the filled d bands of Cu too high, so any transitions from them begin too low, in a true metal by some tenths of an eV.", "The lowest plasmon is taken as the first energy at which ε₁ rises through zero with an ε₂ under 2, or under 5 if that zero is sharp."], "values": {"unscreened_plasma_energy_of_free_electrons_eV": 5.96, "least_unscreened_plasma_energy_over_polarisations_eV": 5.85, "polarisation_of_plasmon_and_onset": "none, as they are those of the mean ε", "lowest_plasmon_eV": null, "interband_onset_eV": null, "reflectance_percent": {"450 nm": 59, "550 nm": 64, "633 nm": 68, "650 nm": 68}, "permittivity_at_633_nm": {"ε1": -12, "ε2": 16}, "interband_ε2": {"0.5 eV": 57, "0.75 eV": 38, "1 eV": 32, "1.25 eV": 26, "1.5 eV": 21, "2 eV": 15, "3 eV": 8.7, "5 eV": 6.9}, "plasmonic_quality_−ε1/ε2_at_633_nm": 0.73, "colour_CIELAB": {"L*": 84, "a*": 0, "b*": 5, "C*": 5}, "sunlight_absorbed_by_an_opaque_piece_percent": 29, "daylight_through_a_10_nm_film_percent": 28, "width_of_hyperbolic_range_eV": 0.0, "absorption_of_a_small_sphere_in_water_um2_per_um3": {"400 to 700 nm": 21, "700 to 1350 nm": 4.0}, "mean_interband_ε2_from_800_to_2500_nm": 32}, "structure": {"cell": {"a": 13.078, "b": 3.604, "c": 5.709, "beta": 105.06}, "sites": [["Ni", "4i", 0.2712, 0, 0.3659], ["Cu", "4i", 0.0957, 0, 0.4654], ["Cu", "4i", 0.1864, 0, 0.9101], ["Cu", "4i", 0.3572, 0, 0.8042], ["Cu", "4i", 0.4498, 0, 0.2826], ["Au", "2a", 0, 0, 0]], "relaxed_in": "r²SCAN", "starting_structure": "a calculated one from the Alexandria database"}, "ground_state": {"method": "r²SCAN", "program": "dft", "energy_above_hull_meV_per_atom": 32, "magnetic_order": "none"}, "notes_on_the_results": {"notes": ["The free electrons' plasma energy is 5.96 eV (6.1 nearly perpendicular to the bc plane, 5.9 at 7° from c and 5.8 along b). The mean ε₁ first rises through zero at 4.60 eV, but with an ε₂ of 5.6 that is too damped to count as a plasmon. The mean ε has no plasmon up to 24 eV.", "Up to 8 eV, the mean ε₂ of the transitions between bands has a local peak of 6.9 at 5.0 eV. It is already over 1 at 0.3 eV, the lowest energy that is looked at, so no onset is given.", "Between 0.5 and 5 eV, a small sphere of it in water absorbs with its most prominent peak at 4.16 eV, where its cross-section for each volume is 73 μm² per μm³ and ε is −1.9 + 5.3i for the polarisation that absorbs most. The sphere's plasmon needs ε₁ near −3.5 and a small ε₂.", "From 4.55 eV to 4.87 eV, ε₁ is negative for one polarisation and positive for another. But to count as hyperbolic it has to be larger in size than ε₂ in both, and no such range is 0.05 eV wide. Within that stretch it comes nearest at 4.62 eV, where ε is −0.32 + 5.9i along b and 0.32 + 5.7i at 20° from c."]}, "run_times": {"this_property": ["r²SCAN single point with independent-particle optics (11 atoms, 450 k-points, 160 bands, k·p interpolation between the k-points): 1.9 min on 16 vCPUs (Intel Xeon)."]}}